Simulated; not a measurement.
{"formula": "TlPuO4", "space_group": "P2_1/c", "property": "relaxed structure and formation energy", "method": {"name": "r²SCAN", "program": "dft", "known_error": "On compounds of Pa to Cm in our tests, with or without rVV10, it missed over 50 measured formation enthalpies by 0.07 to 0.08 eV per atom and 147 volumes by 2.2% on average."}, "notes": ["A learned potential took the relaxation's first steps, and DFT finished it. No distortion of lower symmetry was looked for, except any that an order of spins or orbitals brings, so the crystal may be unstable against one.", "The values with spin–orbit coupling rest on a further run, with no atom moved and the spins started along c. All the others leave it out. With Pa to Cm we haven't tested the coupling's effect on the formation energy against measurement, and it can differ much between functionals and between programs.", "The hull is built from a list of measured and predicted phases of these elements, in the same method. Most of those were relaxed by a learned potential and then loosely by DFT, which in a few left the potential's cell as it was.", "In our tests the cohesive energies of Th to Cm missed by up to 1 eV per atom.", "Without spin–orbit coupling, which lowers free atoms of Tl, Pb, Bi and Po, the cohesive energy is too high.", "The density takes Pu's mass number as 244.", "A label such as O1 counts that element's sites, in the structure's order.", "The formation energy is relative to hcp Tl, distorted δ-Pu (not its usual form, antiferromagnetic in r²SCAN, unlike the real metal) and O₂ molecules.", "Our list of phases has no other structure of this formula, so none was compared.", "A partly filled 5f shell has several states in r²SCAN, and a calculation can end in one that is up to 0.1 eV per atom above the lowest, with another gap and another ranking of the magnetic orders.", "The moments on plutonium are the spins alone, without the orbital moment, which opposes the spin and is usually as large or larger. The real moments on plutonium, and their order, may be quite different, or they may vanish.", "Plutonium has no stable isotope, so this crystal is radioactive.", "With spin–orbit coupling a gap in r²SCAN is usually too narrow, so it needn't be nearer the real one than the gap without.", "r²SCAN can choose the wrong magnetic order, or give one to a crystal that really has none."], "structure": {"cell": {"a": 6.221, "b": 5.86, "c": 5.532, "beta": 93.56}, "sites": [["Tl", "2a", 0, 0, 0], ["Pu", "2d", 0.5, 0, 0.5], ["O", "4e", 0.2232, 0.0936, 0.5206], ["O", "4e", 0.4135, 0.669, 0.7117]], "relaxed_in": "r²SCAN", "before_relaxation": {"source": "a calculated one from the Alexandria database", "space_group": "P2_1/c", "cell": {"a": 6.501, "b": 5.811, "c": 5.873, "beta": 100.8}, "sites": [["Tl", "2a", 0, 0, 0], ["Pu", "2d", 0.5, 0, 0.5], ["O", "4e", 0.2248, 0.0998, 0.4637], ["O", "4e", 0.4205, 0.6941, 0.725]]}}, "values": {"formation_energy_eV_per_atom": -2.023, "energy_above_hull_meV_per_atom": 96, "cohesive_energy_eV_per_atom": 4.8, "band_gap_eV": 1.71, "gap_is_direct": false, "least_direct_gap_eV": 1.84, "density_g_per_cm3": 8.46, "volume_Å3_per_atom": 16.77, "magnetic_order": "antiferromagnetic", "kind_of_order_is_decided_in_this_method": true, "net_moment_μB_per_formula_unit": 0.0, "formation_energy_with_spin_orbit_eV_per_atom": -2.068, "band_gap_with_spin_orbit_eV": 1.07, "dimensions_of_bonding": 3, "is_polar": false, "nearest_neighbours_Å": {"Pu–O": 1.82, "Tl–O": 2.76}, "neighbours": {"Tl": "8 O at 2.76 to 3.17 Å [4 more O at 3.66 to 3.74 Å]", "Pu": "6 O (2 at 1.82, 2 at 1.93 and 2 at 2.35 Å) [PuO₆ octahedron, uneven bonds, angles 86 to 94°]", "O1": "1 Pu at 1.82 Å and 3 Tl (1 at 2.76, 1 at 3.12 and 1 at 3.17 Å)", "O2": "2 Pu at 1.93 and 2.35 Å (141° apart) and 1 Tl at 2.93 Å"}, "lowest_mixture_of_other_formulas": [{"formula": "PuO2", "space_group": "Fm-3m", "share_of_atoms": 0.5, "formation_energy_eV_per_atom": -3.581, "structure_is_from": "the Materials Project"}, {"formula": "Tl2O3", "space_group": "Ia-3", "share_of_atoms": 0.417, "formation_energy_eV_per_atom": -0.783, "structure_is_from": "the Materials Project"}, {"formula": "O2", "space_group": "C2/m", "share_of_atoms": 0.083, "formation_energy_eV_per_atom": -0.028, "structure_is_from": "the Materials Project"}], "energy_above_that_mixture_meV_per_atom": 96}, "notes_on_the_results": {"notes": ["Through its 8 O, Tl shares edges with 6 Tl and 2 Pu, and corners with 6 Pu. Through its 6 O, Pu shares edges with 2 Tl, and corners with 6 Tl and 4 Pu (Pu–O–Pu 141°).", "The band gap is indirect, from the zone-boundary point k = (0, 0.5, 0) to Γ. The least direct gap lies at a point near k = (0.03, 0.23, 0.03). r²SCAN puts the filled 5f levels of plutonium too high and the empty ones too low, so the real gap may be much wider than r²SCAN's, as it was by 1.5 to 2 eV in our tests of three dioxides. Here k is in the reciprocal axes of the conventional cell."]}, "run_times": {"relaxation_and_ground_state": ["The learned potential PET-OMat, first guess at the structure, which DFT may not use (12 atoms): 10 s on 4 vCPUs (Intel Xeon).", "r²SCAN single point, 13 runs: from 10 s (12 atoms, 48 k-points, light settings) to 73 s (24 atoms, 24 k-points, spin-polarised, light settings) on 4 vCPUs (Intel Xeon), summing to 6.5 min.", "r²SCAN single point, 26 runs (spin-polarised): from 11 s (24 atoms, 24 k-points, light settings) to 91 s (24 atoms, 72 k-points, light settings) on 16 vCPUs (Intel Xeon), summing to 16 min.", "r²SCAN relaxation, 6 runs (12 atoms, spin-polarised): from 19 s (48 k-points, 2 steps) to 2.7 min (40 k-points, 17 steps) on 16 vCPUs (Intel Xeon), summing to 7.6 min.", "r²SCAN single point with band energies, 3 runs (12 atoms, 200 k-points, spin-polarised): from 48 s (bands at 66 k-points) to 77 s (bands at 174 k-points) on 16 vCPUs (Intel Xeon), summing to 3.3 min.", "r²SCAN single point with band energies (12 atoms, 36 k-points, bands at 15 k-points, spin-polarised): 63 s on 4 vCPUs (Intel Xeon).", "r²SCAN+SOC single point with band energies, 2 runs (12 atoms, 36 k-points): 2.0 min (bands at 15 k-points) and 3.9 min (with a search for the band edges over many further k-points) on 16 vCPUs (Intel Xeon).", "Together these used 9.3 vCPU-hours."]}}